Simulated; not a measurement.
{"formula": "Rb2CeW3O12", "space_group": "R-3m", "property": "relaxed structure and formation energy", "method": {"name": "r²SCAN", "program": "dft", "known_error": "On oxides and halides in our tests, it missed measured formation enthalpies by 0.07 eV per atom and volumes by 1% on average. Its competing phases and elements may have used any of our builds. Put on one zero, their energies agreed within 0.13 meV per atom in nine of ten, but about one magnetic run in fifty ended in another state."}, "notes": ["A learned potential took the relaxation's first steps, and DFT finished it. No distortion of lower symmetry was looked for, except any that an order of spins or orbitals brings, so the crystal may be unstable against one.", "The values with spin–orbit coupling rest on a further run, with no atom moved. All the others leave it out.", "The hull is built from a list of measured and predicted phases of these elements, in the same method. Most of those were relaxed by a learned potential and then loosely by DFT, which in a few left the potential's cell as it was.", "In our tests the cohesive energies of 22 transition metals missed by 0.4 eV per atom on average, and a compound carries its elements' errors in proportion.", "A label such as O1 counts that element's sites, in the structure's order.", "The formation energy is relative to bcc Rb, fcc Ce, bcc W and O₂ molecules.", "Our list of phases has no other structure of this formula, so none was compared.", "The gap in r²SCAN is typically 20 to 30% too narrow, by our tests.", "With spin–orbit coupling a gap in r²SCAN is usually too narrow, so it needn't be nearer the real one than the gap without."], "values": {"formation_energy_eV_per_atom": -2.54, "energy_above_hull_meV_per_atom": 64, "cohesive_energy_eV_per_atom": 6.07, "band_gap_eV": 2.17, "gap_is_direct": true, "least_direct_gap_eV": 2.17, "density_g_per_cm3": 5.95, "volume_Å3_per_atom": 16.35, "magnetic_order": "none", "formation_energy_with_spin_orbit_eV_per_atom": -2.532, "band_gap_with_spin_orbit_eV": 2.04, "least_direct_gap_with_spin_orbit_eV": 2.04, "dimensions_of_bonding": 3, "is_polar": false, "nearest_neighbours_Å": {"W–O": 1.88, "Ce–O": 2.24, "Rb–O": 3.12}, "neighbours": {"Rb": "15 O at 3.12 to 3.76 Å [3 more O at 3.96 Å]", "Ce": "6 O at 2.24 Å [CeO₆ octahedron]", "W": "6 O (2 at 1.88 and 4 at 1.92 Å) [WO₆ octahedron]", "O1": "2 W at 1.92 Å (148° apart) and 1 Rb at 3.48 Å", "O2": "1 W at 1.88 Å, 1 Ce at 2.24 Å and 3 Rb (1 at 3.12 and 2 at 3.73 Å)"}, "shortest_distances_of_other_pairs_Å": {"W–W": 3.68, "Ce–W": 3.79}, "lowest_mixture_of_other_formulas": [{"formula": "Rb2W4O13", "space_group": "P1", "share_of_atoms": 0.528, "formation_energy_eV_per_atom": -2.375, "structure_is_by_analogy": true}, {"formula": "Rb2W2O7", "space_group": "P2_1/c", "share_of_atoms": 0.306, "formation_energy_eV_per_atom": -2.39, "structure_is_from": "the Materials Project"}, {"formula": "CeO2", "space_group": "Fm-3m", "share_of_atoms": 0.167, "formation_energy_eV_per_atom": -3.718, "structure_is_from": "the Materials Project"}], "energy_above_that_mixture_meV_per_atom": 64}, "structure": {"cell": {"a": 7.365, "c": 18.797}, "sites": [["Rb", "6c", 0, 0, 0.3716], ["Ce", "3a", 0, 0, 0], ["W", "9d", 0.5, 0, 0.5], ["O", "18h", 0.122, 0.878, 0.1779], ["O", "18h", 0.1445, 0.8555, 0.9325]], "relaxed_in": "r²SCAN", "before_relaxation": {"source": "a calculated one from the Alexandria database", "space_group": "R-3m", "cell": {"a": 7.48, "c": 19.116}, "sites": [["Rb", "6c", 0, 0, 0.3682], ["Ce", "3a", 0, 0, 0], ["W", "9d", 0.5, 0, 0.5], ["O", "18h", 0.1228, 0.8772, 0.1793], ["O", "18h", 0.142, 0.858, 0.9324]]}}, "notes_on_the_results": {"notes": ["Through its 6 O, Ce shares corners with 6 W. Through its 6 O, W shares corners with 2 Ce and 4 W (W–O–W 148°). That count leaves out Rb.", "No moments survive from a start with parallel spins.", "The band gap is direct, at the zone-boundary point k = (0, 0, 1.5). Here k is in the reciprocal axes of the conventional cell."]}, "run_times": {"relaxation_and_ground_state": ["The learned potential PET-MAD, first guess at the structure, which DFT may not use (18 atoms): 10 s on 4 vCPUs (Intel Xeon).", "r²SCAN single point, 3 runs (18 atoms): from 9 s (3×3×3 k-mesh) to 21 s (3×3×3 k-mesh, spin-polarised) on 4 vCPUs (Intel Xeon), summing to 44 s.", "r²SCAN relaxation (18 atoms, 3×3×3 k-mesh, 5 steps): 22 s on 4 vCPUs (Intel Xeon).", "r²SCAN single point with band energies, 2 runs (18 atoms, 3×3×3 k-mesh): 9 s (bands at 3 k-points) and 16 s (bands at 33 k-points) on 4 vCPUs (Intel Xeon).", "r²SCAN+SOC single point with band energies, 2 runs (18 atoms, 3×3×3 k-mesh): 8 s (bands at 8 k-points) and 15 s (with a search for the band edges over many further k-points) on 16 vCPUs (Intel Xeon).", "Together these used 13 vCPU-minutes."]}}